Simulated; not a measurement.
{"formula": "CdSnP2", "space_group": "I-42d", "property": "sound speeds, the Debye temperature, and rough estimates of the thermal conductivity", "method": {"name": "Christoffel's equation for sound, starting from the crystal as relaxed in rVV10", "program": "VASP 6.6.1", "run_in": "rVV10", "by_quantity": ["Debye temperature, longitudinal speed of sound, transverse speed of sound: rVV10, from the elastic constants"], "in_general": "The elastic constants, from strained cells in the ground state's own method, give the speeds and the Debye temperature. Cahill's model gives the conductivity of a glass, and Slack's formula a rough one for the crystal, with no scattering calculated and the anharmonicity guessed from Poisson's ratio. In our test on 51 measured crystals, with r²SCAN's elastic constants, Slack's was typically off by a factor of 2.6, either way. The ground state's own program gives the stresses. Our own scripts fit the elastic constants to them, and apply the published formulas."}, "values": {"longitudinal_sound_speed_of_a_polycrystal_in_km/s": 4.5, "shear_sound_speed_of_a_polycrystal_in_km/s": 2.43, "Debye_mean_of_the_sound_speeds_in_km/s": 2.68, "highest_sound_speed_in_any_direction_in_km/s": 4.8, "lowest_sound_speed_in_any_direction_in_km/s": 1.92, "acoustic_impedance_of_a_polycrystal_in_MRayl": 20.7, "Debye_temperature_from_the_elastic_constants_in_K": 268, "least_lattice_thermal_conductivity_at_300_K_by_Cahill's_model_in_W/(m_K)": 0.55, "lattice_thermal_conductivity_at_300_K_by_Slack's_formula_in_W/(m_K)": null}, "structure": {"cell": {"a": 6.002, "c": 11.767}, "sites": [["Cd", "4a", 0, 0, 0], ["Sn", "4b", 0, 0, 0.5], ["P", "8d", 0.2555, 0.25, 0.125]], "relaxed_in": "rVV10", "starting_structure": "a calculated one from the Materials Project"}, "notes_on_the_results": {"notes": ["Sound, from the elastic constants by VASP's rVV10: in a polycrystal 4.50 km/s lengthwise and 2.43 in shear, from a bulk modulus of 56.7 GPa, a shear modulus of 27.1 GPa and a density of 4.59 g/cm³. Its acoustic impedance is 20.7 MRayl.", "The three waves' speeds in km/s are 4.18, 2.85 and 2.81 along a; 4.13, 2.85 and 2.85 along c. Over all directions they range from 1.92 to 4.80.", "Debye temperature: 268 K, from a mean speed of 2.68 km/s, which is over the single crystal's directions and weights the slowest waves most.", "Cahill's model gives 0.55 W/(m K) at 300 K for the conductivity that its lattice would have as a glass, which is roughly the least that it could have.", "In rVV10 it is a metal, whose electrons carry and scatter heat, so Slack's estimate is left out."]}, "run_times": {"this_calculation": ["The learned potential PET-OMat, finite-difference Hessian to precondition DFT's relaxation, 4 runs (8 atoms): 11 to 12 s each on 4 vCPUs (AMD EPYC), summing to 45 s.", "VASP, rVV10 relaxation in a fixed cell for the elastic constants, 4 runs (8 atoms, 11×11×11 k-mesh, 3 steps): 10 to 26 min each on 16 vCPUs, summing to 63 min.", "Together these used 17 vCPU-hours."]}}